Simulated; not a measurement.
{"material": "amorphous SiO₂/largely crystalline HfO₂ with an oxide layer of Sm, at 10.9×10¹⁴ cations/cm²", "family": "thinner and thicker dipole layers between amorphous silica and largely crystalline hafnia", "design": {"dopant": "Sm", "codopant": null, "share": 50, "cations": 12}, "added_cations_1e14_per_cm2": {"Sm": 10.88}, "method": "Learned potentials made this structure. NEP89 quenched the two films, and PET-MAD relaxed them, and then, with every mass set to 25 u, melted the middle of the stack at 5000 K, held it at 3200 K for 4.5 ps, cooled it to 1400 K in 9 ps and then to 100 K, and relaxed it. r²SCAN in our DFT code at 500 eV (PAW, Γ point, dipole correction) then relaxed it for up to 12 steps, towards 0.12 eV/Å. Atoms tagged 0 stayed where the potentials put them, and those tagged 2 moved as one body. The undoped stacks' and crystalline oxides' values were calculated beforehand in our DFT code, with the same PAW files. A threshold shift is the vacuum step of a blank, which is the same stack with a layer of HfO₂, less this stack's. The learned potential is poor for open 4f shells, so it melted Y in place of Sm, and only the DFT relaxation tells the two apart. There Sm is trivalent, with its 4f electrons held in the core, so their levels are left out of the gap. The blank's layer has as many cations as this one. What HSE06 adds to the blank is taken from a blank with eight. No cell was tested for whether bonds still join the silica to the hafnia.", "check_against_measurements": "At this dose the method failed its check. With La, Al and Y, mean shifts from the blank were 0.37 V off, where predicting no shift gives 0.29, though the three came out in the measured order. From the stack with no layer, which wasn't the check's zero, they were 0.20 V off. The measured values were interpolated or scaled from other doses, and the other elements and quantities are unchecked at this one. No measured shift was compared for Sm.", "limits": "There is no silicon channel, gate metal or fixed charge, and the layer was put at the interface by hand. The potentials have no explicit long-range electrostatics. PET-MAD's energies favour large dipoles more than r²SCAN's do, so it probably exaggerates differences between layers. The slab's free faces can set its gap. The melt's height is fixed by an assumed volume for each oxide, which the added thickness mostly repeats.", "note": "This is one small glass. Its step scatters from glass to glass by 0.6 to 1.2 V, depending on the layer, so only the mean of many is a prediction. A state's shares are as our DFT code divides it among the atoms, and another division would give other shares.", "caution": "Some of these results are doubtful; see the notes after them.", "zero_of_the_shifts": "The blank only adds HfO₂ to HfO₂, which should shift nothing, yet its vacuum step lies 0.41 ± 0.05 V from that of the stack with no layer, for an unknown cause. So the zero of these shifts is unsure by about that much, and those from the blank were mostly more negative than the measured ones.", "threshold_shift_of_all_cells_V": {"mean": -0.687, "standard_error": 0.083, "cells": 125, "mean_from_the_stack_with_no_layer": -0.275}, "r2SCAN": {"vacuum_step_hafnia_less_silica_eV": -0.381, "slab_gap_eV": 3.909, "highest_filled_state_shares": {"O": 0.95, "Si": 0.0, "Hf": 0.04, "Sm": 0.01}, "lowest_empty_state_shares": {"O": 0.57, "Si": 0.03, "Hf": 0.03, "Sm": 0.37}, "threshold_shift_V": -1.563, "largest_force_left_eV_per_angstrom": 0.463, "dopants": {"Sm": {"effective_coordination_number": 5.5, "oxygen_bond_angstrom": 2.334, "share_of_its_oxygens_on_Si": 0.29, "share_of_its_oxygens_on_Hf": 0.53}}, "Si_O_Si_bridges": 44, "oxygens_on_one_Si": 8, "O_O_bonds": 0}, "structure_from_the_learned_potentials": {"cell_angstrom": [10.5, 10.5, 30.0], "elements": "O O O O O Si Si O O O O O O O Si O O Si O O O Si Si Si Si O O Si O O O Si O Si O O O O O O O Si O O O Si O Si O O Si Si O O Si O Si O O Si Si O O O Si O Si O O Si O Si Hf Hf Hf Hf Hf O O O O Hf O O Hf O Hf Hf Hf O O O O Hf O Hf O O O O O O O O O O O O O O O Hf Hf O Hf O Hf O O O Hf O Hf O O O O Hf O Hf O Hf Hf Hf O O O O O O O O O Hf Sm Sm O O Sm O Sm O O O O Sm O Sm O O O O O O O O Sm O Sm Sm Sm O Sm Sm", "tags": "111011110011111000011110100010110000011011011000010000010010110001100001212121212122212122111222111222212211211212212212111122111111212212212211111111111111111111111111111111", "positions_angstrom": [[3.28, 6.456, 17.458], [2.698, 8.573, 10.563], [2.058, 4.624, 10.008], [6.349, 4.383, 5.631], [6.786, 8.934, 9.205], [3.122, 9.357, 11.906], [2.152, 4.763, 11.653], [2.884, 6.227, 12.013], [3.03, 7.819, 5.983], [0.044, 4.913, 8.361], [0.135, 0.098, 10.069], [8.164, 2.749, 12.132], [7.371, 9.867, 11.737], [7.785, 4.948, 10.875], [3.181, 1.276, 10.493], [4.617, 9.996, 6.151], [5.6, 1.878, 5.637], [1.66, 4.864, 8.417], [2.139, 3.711, 7.385], [1.65, 9.896, 12.413], [7.152, 7.419, 11.315], [7.921, 3.345, 10.672], [2.521, 9.318, 9.134], [7.954, 4.515, 5.895], [6.649, 6.028, 10.556], [3.749, 8.804, 8.332], [10.024, 2.492, 7.317], [2.183, 3.877, 5.764], [6.651, 2.77, 9.841], [4.959, 3.397, 7.71], [3.872, 8.748, 13.179], [9.919, 0.138, 14.251], [3.728, 3.622, 5.334], [8.817, 10.15, 6.031], [9.662, 0.844, 5.299], [1.021, 2.878, 5.169], [1.15, 9.013, 8.33], [9.056, 1.447, 14.744], [6.516, 6.326, 8.994], [2.187, 6.271, 7.822], [0.898, 4.341, 12.533], [4.35, 5.502, 12.317], [5.723, 0.973, 8.11], [9.201, 8.654, 9.846], [2.665, 0.422, 9.224], [6.803, 7.678, 8.182], [1.872, 5.429, 5.356], [10.202, 9.527, 8.814], [5.679, 7.827, 7.013], [3.96, 0.217, 11.479], [5.149, 3.364, 6.082], [10.038, 2.383, 5.689], [9.385, 9.998, 7.532], [8.171, 4.303, 7.51], [5.798, 0.552, 6.528], [4.168, 2.385, 9.946], [9.48, 3.697, 8.258], [8.848, 3.365, 5.149], [10.144, 0.757, 12.687], [4.233, 8.568, 6.818], [7.71, 8.835, 10.558], [9.204, 3.086, 9.716], [7.244, 10.468, 6.148], [8.555, 5.945, 5.378], [9.135, 7.288, 6.098], [3.527, 4.026, 12.442], [5.408, 2.38, 8.887], [8.223, 7.359, 7.457], [0.26, 7.228, 6.275], [1.817, 6.752, 6.311], [8.934, 8.699, 5.296], [0.731, 0.487, 11.524], [0.925, 1.357, 24.415], [7.804, 6.709, 19.152], [3.519, 3.107, 23.33], [10.469, 8.333, 20.699], [8.767, 6.607, 23.307], [3.821, 3.062, 21.22], [2.403, 4.855, 23.035], [6.273, 6.604, 20.631], [7.648, 4.858, 23.022], [2.43, 3.02, 19.293], [4.89, 3.111, 24.804], [7.332, 10.101, 24.84], [6.184, 1.355, 24.426], [9.009, 8.404, 19.346], [3.52, 6.608, 23.327], [7.509, 2.966, 18.726], [8.765, 10.106, 23.306], [2.076, 3.104, 24.851], [8.666, 4.782, 19.161], [3.766, 1.461, 19.209], [6.356, 2.624, 14.555], [6.184, 4.856, 24.424], [10.134, 3.106, 24.782], [0.929, 4.854, 24.417], [6.055, 3.334, 17.248], [6.07, 5.906, 18.018], [1.287, 8.232, 19.047], [4.929, 1.363, 22.845], [4.93, 8.357, 22.843], [7.333, 6.607, 24.838], [2.075, 6.607, 24.844], [1.045, 3.11, 20.78], [7.649, 8.356, 23.019], [10.176, 1.36, 22.825], [0.604, 3.492, 15.537], [9.061, 3.112, 21.239], [10.177, 8.361, 22.827], [3.562, 1.558, 14.954], [1.0, 6.509, 20.911], [6.186, 8.354, 24.422], [4.45, 4.744, 17.444], [7.332, 3.108, 24.84], [0.928, 8.358, 24.415], [3.734, 6.619, 21.193], [3.518, 10.11, 23.326], [4.888, 10.11, 24.798], [3.933, 8.272, 19.241], [2.074, 10.107, 24.848], [5.143, 1.37, 20.634], [8.976, 6.55, 21.087], [5.084, 4.896, 20.84], [3.837, 10.129, 21.171], [10.135, 6.608, 24.781], [4.889, 6.608, 24.803], [1.0, 4.906, 18.852], [5.177, 8.381, 20.781], [6.029, 10.302, 14.573], [2.426, 6.608, 19.408], [3.686, 4.761, 19.394], [10.213, 4.814, 20.659], [8.766, 3.108, 23.307], [10.34, 1.411, 20.718], [2.401, 1.359, 23.032], [10.177, 4.855, 22.829], [8.975, 1.463, 19.192], [2.404, 8.36, 23.034], [4.927, 4.861, 22.844], [0.978, 10.163, 20.809], [10.133, 10.112, 24.78], [7.648, 1.356, 23.029], [6.322, 10.047, 20.763], [7.848, 10.146, 19.335], [2.534, 10.086, 19.278], [10.047, 1.371, 17.055], [8.56, 10.3, 17.29], [5.424, 6.051, 13.371], [6.102, 8.348, 13.497], [6.432, 1.176, 18.834], [6.551, 4.716, 15.047], [8.976, 9.339, 14.273], [8.798, 3.083, 17.159], [8.709, 4.968, 14.901], [6.244, 3.322, 20.349], [4.956, 7.914, 17.253], [1.114, 1.439, 18.723], [8.268, 8.466, 16.258], [8.975, 10.21, 21.151], [5.185, 5.486, 10.925], [1.805, 1.719, 11.28], [2.984, 3.311, 17.287], [8.847, 6.719, 17.32], [6.686, 8.521, 18.497], [0.704, 0.041, 15.242], [3.882, 9.799, 16.702], [7.262, 1.082, 13.332], [4.354, 4.792, 15.468], [2.706, 3.494, 14.986], [9.757, 3.539, 13.785], [9.935, 4.878, 17.014], [6.417, 7.613, 15.475], [2.875, 10.109, 14.897], [5.414, 1.368, 16.169]]}, "structure_after_r2SCAN": {"cell_angstrom": [10.5, 10.5, 30.0], "elements": "O O O O O Si Si O O O O O O O Si O O Si O O O Si Si Si Si O O Si O O O Si O Si O O O O O O O Si O O O Si O Si O O Si Si O O Si O Si O O Si Si O O O Si O Si O O Si O Si Hf Hf Hf Hf Hf O O O O Hf O O Hf O Hf Hf Hf O O O O Hf O Hf O O O O O O O O O O O O O O O Hf Hf O Hf O Hf O O O Hf O Hf O O O O Hf O Hf O Hf Hf Hf O O O O O O O O O Hf Sm Sm O O Sm O Sm O O O O Sm O Sm O O O O O O O O Sm O Sm Sm Sm O Sm Sm", "tags": "111011110011111000011110100010110000011011011000010000010010110001100001212121212122212122111222111222212211211212212212111122111111212212212211111111111111111111111111111111", "positions_angstrom": [[2.794, 6.814, 17.13], [2.639, 8.608, 10.542], [2.105, 4.621, 9.98], [6.349, 4.383, 5.631], [6.798, 8.977, 9.12], [2.966, 9.39, 11.902], [2.291, 4.832, 11.602], [3.032, 6.294, 11.876], [3.03, 7.819, 5.983], [0.044, 4.913, 8.361], [0.109, 0.21, 9.933], [7.852, 2.844, 12.027], [7.166, 10.044, 11.552], [8.003, 5.051, 10.712], [3.146, 1.301, 10.464], [4.617, 9.996, 6.151], [5.6, 1.878, 5.637], [1.66, 4.864, 8.417], [2.139, 3.711, 7.385], [1.476, 9.994, 12.288], [7.215, 7.505, 11.26], [7.893, 3.425, 10.562], [2.517, 9.341, 9.112], [7.954, 4.515, 5.895], [6.779, 6.084, 10.561], [3.749, 8.804, 8.332], [10.024, 2.492, 7.317], [2.183, 3.877, 5.764], [6.67, 2.917, 9.664], [4.959, 3.397, 7.71], [3.625, 8.789, 13.202], [9.41, 0.29, 13.895], [3.728, 3.622, 5.334], [8.817, 10.15, 6.031], [9.662, 0.844, 5.299], [1.021, 2.878, 5.169], [1.15, 9.013, 8.33], [8.539, 1.579, 14.396], [6.472, 6.357, 9.014], [2.187, 6.271, 7.822], [1.061, 4.458, 12.565], [4.476, 5.601, 12.351], [5.723, 0.973, 8.11], [9.199, 8.716, 9.864], [2.69, 0.445, 9.178], [6.803, 7.678, 8.182], [1.872, 5.429, 5.356], [10.202, 9.527, 8.814], [5.679, 7.827, 7.013], [3.847, 0.255, 11.518], [5.149, 3.364, 6.082], [10.038, 2.383, 5.689], [9.385, 9.998, 7.532], [8.171, 4.303, 7.51], [5.798, 0.552, 6.528], [4.227, 2.362, 9.99], [9.48, 3.697, 8.258], [8.848, 3.365, 5.149], [10.003, 0.98, 12.478], [4.233, 8.568, 6.818], [7.672, 8.957, 10.512], [9.23, 3.05, 9.713], [7.244, 10.468, 6.148], [8.555, 5.945, 5.378], [9.135, 7.288, 6.098], [3.645, 4.105, 12.397], [5.403, 2.38, 8.865], [8.223, 7.359, 7.457], [0.26, 7.228, 6.275], [1.817, 6.752, 6.311], [8.934, 8.699, 5.296], [0.631, 0.622, 11.399], [0.4, 1.619, 24.068], [7.316, 6.962, 18.874], [2.994, 3.37, 22.984], [9.937, 8.603, 20.314], [8.243, 6.869, 22.96], [3.253, 3.31, 20.863], [1.878, 5.118, 22.688], [5.789, 6.766, 20.326], [7.123, 5.12, 22.676], [1.999, 3.323, 19.044], [4.365, 3.374, 24.457], [6.807, 10.364, 24.494], [5.659, 1.618, 24.08], [8.564, 8.639, 18.756], [2.995, 6.871, 22.981], [7.216, 3.251, 18.786], [8.241, 10.369, 22.959], [1.552, 3.367, 24.505], [8.261, 5.077, 18.987], [3.396, 1.799, 18.797], [5.947, 3.052, 14.836], [5.66, 5.119, 24.077], [9.609, 3.369, 24.435], [0.404, 5.117, 24.07], [5.585, 3.796, 17.452], [5.62, 6.335, 17.606], [0.754, 8.444, 18.659], [4.404, 1.626, 22.498], [4.405, 8.62, 22.497], [6.808, 6.87, 24.491], [1.55, 6.87, 24.497], [0.545, 3.383, 20.527], [7.124, 8.619, 22.673], [9.652, 1.623, 22.479], [0.165, 3.422, 15.357], [8.498, 3.326, 20.808], [9.652, 8.623, 22.48], [3.168, 1.848, 14.698], [0.514, 6.812, 20.603], [5.661, 8.617, 24.075], [3.966, 5.122, 17.159], [6.808, 3.37, 24.493], [0.404, 8.62, 24.068], [3.253, 6.886, 20.878], [2.993, 10.372, 22.98], [4.364, 10.372, 24.452], [3.439, 8.493, 18.947], [1.549, 10.37, 24.501], [4.664, 1.628, 20.354], [8.481, 6.927, 20.743], [4.603, 5.144, 20.537], [3.348, 10.409, 20.794], [9.61, 6.87, 24.435], [4.364, 6.871, 24.457], [0.63, 5.136, 18.631], [4.743, 8.665, 20.429], [5.394, 10.543, 14.556], [1.989, 6.92, 19.122], [3.215, 5.088, 19.098], [9.809, 5.101, 20.377], [8.241, 3.37, 22.96], [9.923, 1.649, 20.386], [1.876, 1.622, 22.685], [9.652, 5.118, 22.482], [8.554, 1.639, 18.884], [1.879, 8.623, 22.687], [4.402, 5.124, 22.497], [0.476, 10.405, 20.449], [9.608, 10.375, 24.434], [7.123, 1.619, 22.682], [5.846, 10.4, 20.594], [7.318, 10.386, 19.075], [2.083, 10.368, 18.83], [9.5, 1.626, 16.693], [7.8, 10.561, 16.976], [5.436, 6.343, 13.379], [6.078, 8.674, 13.389], [6.006, 1.464, 18.624], [6.517, 5.264, 15.44], [8.51, 9.458, 13.855], [8.234, 3.425, 16.959], [8.61, 5.283, 14.609], [5.771, 3.526, 20.259], [4.608, 8.315, 16.913], [0.652, 1.807, 18.452], [8.429, 8.663, 16.07], [8.5, 10.353, 20.787], [5.431, 5.373, 11.052], [1.758, 1.814, 11.171], [2.618, 3.595, 16.992], [8.22, 6.652, 16.992], [6.032, 8.77, 18.665], [0.103, 0.055, 15.021], [3.298, 10.216, 16.701], [6.345, 1.631, 13.37], [4.058, 5.136, 15.215], [2.359, 3.811, 14.636], [9.496, 3.728, 13.457], [9.705, 5.036, 16.768], [6.432, 7.939, 15.421], [2.484, 10.371, 14.709], [4.799, 1.81, 16.478]]}, "notes_on_the_results": {"known_limit": "Where our DFT code holds a lanthanide's 4f shell in the core, it uses pslibrary's PAW files with an added f projector. That projector was set by agreement with VASP, so a repeat in VASP isn't wholly independent. "}, "run_times": ["melt and quench of 2 cells with the learned potential PET-MAD, 64 runs (174 atoms): 2,109 to 6,602 s each on 4 vCPUs (AMD EPYC, Intel Xeon).", "r²SCAN relaxation in our DFT code, 126 runs (174 atoms): 210 to 1,578 s each on 16 vCPUs (AMD EPYC, Intel Xeon).", "HSE06 single point in our DFT code, 4 runs (174 atoms): 785 to 1,140 s each on 16 vCPUs (AMD EPYC, Intel Xeon)."]}